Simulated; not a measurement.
{"formula": "Fe6NiRh", "space_group": "Cmmm", "property": "electric field gradients and quadrupole couplings", "method": {"name": "r²SCAN", "program": "our DFT code", "known_error": "In our tests on 74 crystals, none a known magnet or with a U, 83 quadrupole couplings lay typically 10% from the measured ones, but small ones can be far off, and in four salts with nearly degenerate d orbitals Fe's Mössbauer splittings were mostly 1.6 to 3 times too large."}, "notes": ["The gradients are for atoms at rest. Vzz is the tensor's principal value of largest size. A coupling is the size of eQVzz/h, for the isotope's tabulated quadrupole moment Q (Stone, IAEA, INDC(NDS)-0833, 2021). A site's number counts its element's sites in the structure's order.", "The gradient at Ni is less sure than the known error says. In our repeats of gradients over 0.3 × 10²¹ V/m² that passed our other checks, our DFT code's and VASP's sizes differed by over a quarter at 17 of 48 sites of Ni and 12 of 44 of Ir, against 4% of all others.", "The gradients are those of the magnetic state, whose order, uneven filling of the orbitals or slight distortion can give a site a gradient or an asymmetry that the structure's symmetry forbids. Where it makes a site's atoms differ, the largest is given. An NQR line leaves out the hyperfine field of that order, which would split it.", "The remaining notes are on the crystal's structure and ground state.", "r²SCAN puts the magnetic metals Cr, Fe and Co too low in energy beside many of their compounds, so one that has been made can seem unstable, most of all where that element is among its competing phases.", "r²SCAN can give a metal moments that are too large, or that the real one lacks, and can choose the wrong order."], "caution": "Some of these results are doubtful; see the notes after them.", "values": {"sites": {"Fe1": {"Vzz_1e21_V_per_m2": 3.74, "asymmetry": 0.49}, "Fe2": {"Vzz_1e21_V_per_m2": 2.99, "asymmetry": 0.87}, "Fe3": {"Vzz_1e21_V_per_m2": -1.93, "asymmetry": 0.02}, "Ni": {"Vzz_1e21_V_per_m2": 1.14, "asymmetry": 0.16, "Vzz_axis": "along a", "isotope": "61Ni", "quadrupole_coupling_size_MHz": 4.45, "highest_NQR_line_MHz": 2.24}, "Rh": {"Vzz_1e21_V_per_m2": 5.73, "asymmetry": 0.16}}}, "structure": {"cell": {"a": 5.74, "b": 8.237, "c": 4.107}, "sites": [["Fe", "4e", 0.25, 0.25, 0], ["Fe", "4h", 0.2449, 0, 0.5], ["Fe", "4j", 0, 0.2484, 0.5], ["Ni", "2a", 0, 0, 0], ["Rh", "2b", 0.5, 0, 0]], "relaxed_in": "r²SCAN", "starting_structure": "a calculated one from the Alexandria database"}, "ground_state": {"method": "r²SCAN", "program": "our DFT code", "energy_above_hull_meV_per_atom": 26, "magnetic_order": "ferromagnetic"}, "notes_on_the_results": {"notes": ["By Löwdin's projections, Ni's d orbitals hold 8.70 electrons, and dxy + dx²−y² − (dxz + dyz)/2 − dz² is +0.01, with z along the axis of Vzz. These counts move charge from anions to cations, so they compare only between sites with like neighbours, and to about 0.03 electron. A positive imbalance makes Vzz more positive, but uneven p orbitals, which aren't counted, often outweigh it.", "At Fe1, Fe2, Fe3 and Rh, a coarser mesh of k-points may change the gradient by up to a quarter, or by 0.04 × 10²¹ V/m² where it is small.", "Where the asymmetry is near 1, Vzz's sign and axis say little.", "The remaining notes are on the crystal's structure and ground state.", "The ground state leaves out spin–orbit coupling, which is strong on Rh, and can change or remove the moments, and with them the order and any gap."]}, "run_times": {"this_property": ["Our DFT code, r²SCAN single point with electric field gradients, 2 runs (8 atoms, spin-polarised): 61 s (1,936 k-points) and 1.8 min (3,920 k-points) on 16 vCPUs (AMD EPYC).", "Our DFT code, r²SCAN single point (8 atoms, 864 k-points, spin-polarised): 40 s on 16 vCPUs (AMD EPYC).", "Together these used 55 vCPU-minutes."]}}